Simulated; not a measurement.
{"series": "Ti adatoms on bare faces of compounds and semiconductors", "what_changes": "the substrate", "about": "These values are gathered from the members' own records, and the series may have further members that aren't given here. A pair of members is compared in the methods that have both. The methods disagree on it if two put it in opposite orders, each by more than any stated margin, and it's otherwise too close to tell if one is within that margin. Signs are counted likewise. A percentage is null where the mean size is within the margin. Agreement between methods doesn't show that they're right.", "quantities": [{"quantity": "barrier for hopping, in the easiest direction, in eV", "methods_and_checks": ["Plane-wave PAW in the DFT code. Sites and paths were searched on a learned potential that was corrected to each member's first method, and were converged in every semilocal one, while any hybrid's values are single points. A barrier for hopping is the highest saddle on the lowest route that was found from the adatom's lowest site to a copy of it, less that site's energy. On flat faces, mostly of metals, r²SCAN+rVV10's barriers have a median error of 26% against 87 measurements, which misses our mark of 20%. Only 9 of them weren't on metals."], "members": [{"member": "bare AlN(10-10)", "note": "Its own record lists a doubt, and the adatom is only metastable on the surface. A rearranged structure has an adsorption energy of -4.13 eV in r²SCAN+rVV10.", "r²SCAN+rVV10": 0.78, "rev-vdW-DF2": 0.827, "PBEsol": 0.969, "HSE06": 0.675}, {"member": "bare CoSi₂(111), ending in a Si–Co–Si trilayer", "r²SCAN+rVV10": 1.73, "rev-vdW-DF2": 1.537, "RPBE": 1.612}, {"member": "bare GaN(10-10)", "note": "Its own record lists a doubt, and the adatom is only metastable on the surface. A rearranged structure has an adsorption energy of -6.04 eV in r²SCAN+rVV10.", "r²SCAN+rVV10": 0.893, "rev-vdW-DF2": 1.007, "HSE06": 0.675}, {"member": "bare InP(110)", "note": "Its own record lists a doubt, and the adatom is only metastable on the surface. A rearranged structure has an adsorption energy of -4.32 eV in r²SCAN+rVV10.", "r²SCAN+rVV10": 0.887, "rev-vdW-DF2": 1.393, "PBEsol": 1.197, "HSE06": 0.528}, {"member": "bare MgO(100)", "r²SCAN+rVV10": 0.625, "rev-vdW-DF2": 0.672, "PBEsol": 0.71, "HSE06": 0.646}, {"member": "bare NiAl(110)", "r²SCAN+rVV10": 0.386, "rev-vdW-DF2": 0.463, "RPBE": 0.383}, {"member": "bare RuAl(110)", "note": "Its own record lists a doubt.", "rev-vdW-DF2": 1.197, "r²SCAN+rVV10": 1.139, "RPBE": 1.135}, {"member": "bare RuO₂(110)", "note": "Its own record lists a doubt, and the adatom is only metastable on the surface.", "rev-vdW-DF2": 1.281, "r²SCAN+rVV10": 1.228}, {"member": "bare Si(100), with buckled dimers (p(2×2))", "note": "Its own record lists a doubt.", "r²SCAN+rVV10": 1.354, "rev-vdW-DF2": 1.569, "PBEsol": 1.808, "HSE06": 1.0}, {"member": "bare TaC(100)", "note": "Its own record lists a doubt.", "r²SCAN+rVV10": 0.321, "rev-vdW-DF2": 0.153, "RPBE": 0.199}, {"member": "bare TiC(100)", "r²SCAN+rVV10": 0.446, "rev-vdW-DF2": 0.453, "RPBE": 0.481}, {"member": "bare TiN(100)", "note": "Its own record lists a doubt.", "r²SCAN+rVV10": 0.382, "rev-vdW-DF2": 0.24, "RPBE": 0.289}, {"member": "bare TiN(111), ending in Ti", "note": "Its own record lists a doubt.", "rev-vdW-DF2": 0.098, "r²SCAN+rVV10": 0.097, "RPBE": 0.1}, {"member": "bare WC(0001), ending in W", "r²SCAN+rVV10": 0.17, "rev-vdW-DF2": 0.123, "RPBE": 0.134}, {"member": "bare ZrN(100)", "note": "Its own record lists a doubt.", "r²SCAN+rVV10": 1.128, "rev-vdW-DF2": 0.879, "RPBE": 0.971}, {"member": "bare monoclinic ZrO₂(-111)", "r²SCAN+rVV10": 1.287, "rev-vdW-DF2": 1.283, "PBEsol": 1.489, "HSE06": 1.084}, {"member": "bare tetragonal W₂N(001), of the β-Mo₂N type", "note": "Its own record lists a doubt, and the adatom is only metastable on the surface. A rearranged structure has an adsorption energy of -6.04 eV in rev-vdW-DF2.", "rev-vdW-DF2": 0.8, "r²SCAN+rVV10": 0.973, "RPBE": 0.812}, {"member": "bare α-Al₂O₃(0001)", "r²SCAN+rVV10": 0.995, "rev-vdW-DF2": 0.974, "PBEsol": 1.053, "HSE06": 0.991}, {"member": "bare α-quartz SiO₂(0001), closed by siloxane bridges", "note": "Its own record lists a doubt.", "PBEsol": 0.208}, {"member": "bare β-Mo₂N(001)", "note": "Its own record lists a doubt.", "rev-vdW-DF2": 0.533, "r²SCAN+rVV10": 0.663, "RPBE": 0.505}, {"member": "bare β-Si₃N₄(0001)", "note": "Its own record lists a doubt, and the adatom is only metastable on the surface.", "r²SCAN+rVV10": 2.568, "rev-vdW-DF2": 2.52, "PBEsol": 3.1, "HSE06": 2.335}, {"member": "bare θ-TaN(0001), ending in Ta", "note": "Its own record lists a doubt.", "rev-vdW-DF2": 0.192, "r²SCAN+rVV10": 0.201, "RPBE": 0.19}], "agreement": {"margin": 0.02, "all methods": {"on_each_member's_sign": {"agree": 21, "disagree": 0}, "on_each_pair's_order": {"agree": 186, "disagree": 18, "too_close_to_tell": 6}}, "rev-vdW-DF2 against r²SCAN+rVV10": {"on_each_member's_sign": {"agree": 21, "disagree": 0}, "on_each_pair's_order": {"agree": 191, "disagree": 14, "too_close_to_tell": 5}, "mean_difference": -0.00281, "mean_absolute_difference_as_percent_of_the_mean_size": 12.6, "mean_absolute_difference_in_changes_between_members_as_percent_of_their_mean_size": 26.5}, "RPBE against r²SCAN+rVV10": {"on_each_member's_sign": {"agree": 12, "disagree": 0}, "on_each_pair's_order": {"agree": 63, "disagree": 0, "too_close_to_tell": 3}, "mean_difference": -0.0687, "mean_absolute_difference_as_percent_of_the_mean_size": 11.8, "mean_absolute_difference_in_changes_between_members_as_percent_of_their_mean_size": 15.1}, "PBEsol against r²SCAN+rVV10": {"on_each_member's_sign": {"agree": 7, "disagree": 0}, "on_each_pair's_order": {"agree": 20, "disagree": 1}, "mean_difference": 0.261, "mean_absolute_difference_as_percent_of_the_mean_size": 21.5, "mean_absolute_difference_in_changes_between_members_as_percent_of_their_mean_size": 30.9}, "HSE06 against r²SCAN+rVV10": {"on_each_member's_sign": {"agree": 8, "disagree": 0}, "on_each_pair's_order": {"agree": 22, "disagree": 3, "too_close_to_tell": 3}, "mean_difference": -0.182, "mean_absolute_difference_as_percent_of_the_mean_size": 15.9, "mean_absolute_difference_in_changes_between_members_as_percent_of_their_mean_size": 27.1}}}, {"quantity": "barrier for hopping, in any other direction, in eV", "methods_and_checks": ["Plane-wave PAW in the DFT code. Sites and paths were searched on a learned potential that was corrected to each member's first method, and were converged in every semilocal one, while any hybrid's values are single points. A barrier for hopping is the highest saddle on the lowest route that was found from the adatom's lowest site to a copy of it, less that site's energy. On flat faces, mostly of metals, r²SCAN+rVV10's barriers have a median error of 26% against 87 measurements, which misses our mark of 20%. Only 9 of them weren't on metals."], "members": [{"member": "bare AlN(10-10)", "note": "Its own record lists a doubt, and the adatom is only metastable on the surface. A rearranged structure has an adsorption energy of -4.13 eV in r²SCAN+rVV10.", "r²SCAN+rVV10": 2.17, "rev-vdW-DF2": 2.625, "PBEsol": 2.856, "HSE06": 2.064}, {"member": "bare GaN(10-10)", "note": "Its own record lists a doubt, and the adatom is only metastable on the surface. A rearranged structure has an adsorption energy of -6.04 eV in r²SCAN+rVV10.", "r²SCAN+rVV10": 2.725, "rev-vdW-DF2": 3.265, "PBEsol": 3.158, "HSE06": 2.572}, {"member": "bare InP(110)", "note": "Its own record lists a doubt, and the adatom is only metastable on the surface. A rearranged structure has an adsorption energy of -4.32 eV in r²SCAN+rVV10.", "r²SCAN+rVV10": 1.827, "rev-vdW-DF2": 2.387, "PBEsol": 2.34, "HSE06": 1.354}, {"member": "bare NiAl(110)", "r²SCAN+rVV10": 0.656, "rev-vdW-DF2": 0.702, "RPBE": 0.591}, {"member": "bare RuAl(110)", "note": "Its own record lists a doubt.", "rev-vdW-DF2": 1.278, "r²SCAN+rVV10": 1.255, "RPBE": 1.161}, {"member": "bare monoclinic ZrO₂(-111)", "r²SCAN+rVV10": 1.59, "rev-vdW-DF2": 1.727, "PBEsol": 1.934, "HSE06": 1.526}, {"member": "bare α-quartz SiO₂(0001), closed by siloxane bridges", "note": "Its own record lists a doubt.", "PBEsol": 0.229}]}, {"quantity": "adsorption energy, in eV", "methods_and_checks": ["Plane-wave PAW in the DFT code. Sites and paths were searched on a learned potential that was corrected to each member's first method, and were converged in every semilocal one, while any hybrid's values are single points. An adsorption energy is from the clean slab and the free atom, and is negative where the atom binds. Against 26 measured adsorption energies of metal atoms, nearly all on metals, r²SCAN+rVV10's median error is 26% (0.53 eV; always guessing the measured median gives 15%), and it binds too strongly in 21. That misses our mark of 10%."], "members": [{"member": "bare AlN(10-10)", "note": "Its own record lists a doubt, and the adatom is only metastable on the surface. A rearranged structure has an adsorption energy of -4.13 eV in r²SCAN+rVV10.", "r²SCAN+rVV10": -3.651, "rev-vdW-DF2": -4.045, "PBEsol": -4.357, "HSE06+D3(BJ)": -3.547}, {"member": "bare C54-TiSi₂(001)", "note": "Its own record lists a doubt, and the adatom is only metastable on the surface. A rearranged structure has an adsorption energy of -7.20 eV in r²SCAN+rVV10.", "r²SCAN+rVV10": -4.468, "rev-vdW-DF2": -4.508, "RPBE": -3.837}, {"member": "bare CoSi₂(111), ending in a Si–Co–Si trilayer", "r²SCAN+rVV10": -6.476, "rev-vdW-DF2": -6.531, "RPBE": -6.009}, {"member": "bare GaAs(110)", "note": "Its own record lists a doubt, and the adatom is only metastable on the surface.", "r²SCAN+rVV10": -3.694, "rev-vdW-DF2": -4.335, "PBEsol": -4.666, "HSE06+D3(BJ)": -3.627}, {"member": "bare GaN(10-10)", "note": "Its own record lists a doubt, and the adatom is only metastable on the surface. A rearranged structure has an adsorption energy of -6.04 eV in r²SCAN+rVV10.", "r²SCAN+rVV10": -4.363, "rev-vdW-DF2": -4.852, "PBEsol": -4.958, "HSE06+D3(BJ)": -4.1}, {"member": "bare Ge(100), with buckled dimers (p(2×2))", "note": "Its own record lists a doubt, and the adatom is only metastable on the surface.", "r²SCAN+rVV10": -5.077, "rev-vdW-DF2": -5.449, "PBEsol": -5.935, "HSE06+D3(BJ)": -4.53}, {"member": "bare InAs(110)", "note": "Its own record lists a doubt, and the adatom is only metastable on the surface. A rearranged structure has an adsorption energy of -3.97 eV in r²SCAN+rVV10.", "r²SCAN+rVV10": -3.468, "rev-vdW-DF2": -4.008, "PBEsol": -4.221, "HSE06+D3(BJ)": -3.388}, {"member": "bare InP(110)", "note": "Its own record lists a doubt, and the adatom is only metastable on the surface. A rearranged structure has an adsorption energy of -4.32 eV in r²SCAN+rVV10.", "r²SCAN+rVV10": -3.999, "rev-vdW-DF2": -4.808, "PBEsol": -4.909, "HSE06+D3(BJ)": -3.608}, {"member": "bare MgO(100)", "r²SCAN+rVV10": -1.529, "rev-vdW-DF2": -1.777, "PBEsol": -1.926, "HSE06+D3(BJ)": -1.774}, {"member": "bare NiAl(110)", "r²SCAN+rVV10": -3.902, "rev-vdW-DF2": -4.127, "RPBE": -3.59}, {"member": "bare NiSi(010), in the setting Pnma, whose b is the shortest axis", "note": "Its own record lists a doubt, and the adatom is only metastable on the surface. A rearranged structure has an adsorption energy of -5.64 eV in r²SCAN+rVV10.", "r²SCAN+rVV10": -5.518, "rev-vdW-DF2": -5.88, "RPBE": -5.346}, {"member": "bare RuAl(110)", "note": "Its own record lists a doubt.", "rev-vdW-DF2": -6.086, "r²SCAN+rVV10": -5.601, "RPBE": -5.366}, {"member": "bare RuO₂(110)", "note": "Its own record lists a doubt, and the adatom is only metastable on the surface.", "rev-vdW-DF2": -8.232, "r²SCAN+rVV10": -7.75}, {"member": "bare Si(100), with buckled dimers (p(2×2))", "note": "Its own record lists a doubt.", "r²SCAN+rVV10": -5.088, "rev-vdW-DF2": -5.411, "PBEsol": -5.981, "HSE06+D3(BJ)": -4.525}, {"member": "bare TaC(100)", "note": "Its own record lists a doubt.", "r²SCAN+rVV10": -3.515, "rev-vdW-DF2": -3.978, "RPBE": -3.324}, {"member": "bare TiC(100)", "r²SCAN+rVV10": -3.756, "rev-vdW-DF2": -4.199, "RPBE": -3.561}, {"member": "bare TiN(100)", "note": "Its own record lists a doubt.", "r²SCAN+rVV10": -2.718, "rev-vdW-DF2": -3.243, "RPBE": -2.466}, {"member": "bare TiN(111), ending in Ti", "note": "Its own record lists a doubt.", "rev-vdW-DF2": -4.652, "r²SCAN+rVV10": -4.416, "RPBE": -4.193}, {"member": "bare WC(0001), ending in W", "r²SCAN+rVV10": -4.688, "rev-vdW-DF2": -4.82, "RPBE": -4.286}, {"member": "bare ZrN(100)", "note": "Its own record lists a doubt.", "r²SCAN+rVV10": -3.137, "rev-vdW-DF2": -3.547, "RPBE": -2.844}, {"member": "bare anatase TiO₂(101)", "note": "Its own record lists a doubt, and the adatom is only metastable on the surface. A rearranged structure has an adsorption energy of -6.31 eV in r²SCAN+rVV10.", "r²SCAN+rVV10": -5.418, "rev-vdW-DF2": -5.876, "PBEsol": -6.334, "HSE06+D3(BJ)": -4.651}, {"member": "bare cubic TaN(100), distorted", "note": "Its own record lists a doubt, and the adatom is only metastable on the surface. A rearranged structure has an adsorption energy of -4.49 eV in rev-vdW-DF2.", "rev-vdW-DF2": -4.076}, {"member": "bare monoclinic HfO₂(-111)", "note": "Its own record lists a doubt, and the adatom is only metastable on the surface.", "r²SCAN+rVV10": -3.013, "rev-vdW-DF2": -3.402, "PBEsol": -3.785, "HSE06+D3(BJ)": -2.948}, {"member": "bare monoclinic ZrO₂(-111)", "r²SCAN+rVV10": -3.175, "rev-vdW-DF2": -3.595, "PBEsol": -3.999, "HSE06+D3(BJ)": -3.125}, {"member": "bare rutile TiO₂(110)", "note": "Its own record lists a doubt, and the adatom is only metastable on the surface. A rearranged structure has an adsorption energy of -6.12 eV in r²SCAN+rVV10.", "r²SCAN+rVV10": -5.241, "rev-vdW-DF2": -5.773, "PBEsol": -6.165, "HSE06+D3(BJ)": -4.7}, {"member": "bare tetragonal W₂N(001), of the β-Mo₂N type", "note": "Its own record lists a doubt, and the adatom is only metastable on the surface. A rearranged structure has an adsorption energy of -6.04 eV in rev-vdW-DF2.", "rev-vdW-DF2": -5.102, "r²SCAN+rVV10": -4.745, "RPBE": -4.369}, {"member": "bare wurtzite ZnO(10-10)", "note": "Its own record lists a doubt, and the adatom is only metastable on the surface. A rearranged structure has an adsorption energy of -7.22 eV in r²SCAN+rVV10.", "r²SCAN+rVV10": -4.259, "rev-vdW-DF2": -4.94, "PBEsol": -5.019, "HSE06+D3(BJ)": -3.878}, {"member": "bare α-Al₂O₃(0001)", "r²SCAN+rVV10": -3.371, "rev-vdW-DF2": -3.485, "PBEsol": -3.617, "HSE06+D3(BJ)": -3.369}, {"member": "bare α-quartz SiO₂(0001), closed by siloxane bridges", "note": "Its own record lists a doubt.", "r²SCAN+rVV10": -0.383, "rev-vdW-DF2": -0.473, "PBEsol": -0.46, "HSE06+D3(BJ)": -0.255}, {"member": "bare β-Mo₂N(001)", "note": "Its own record lists a doubt.", "rev-vdW-DF2": -4.744, "r²SCAN+rVV10": -4.228, "RPBE": -3.887}, {"member": "bare β-Si₃N₄(0001)", "note": "Its own record lists a doubt, and the adatom is only metastable on the surface.", "r²SCAN+rVV10": -6.997, "rev-vdW-DF2": -7.486, "PBEsol": -8.036, "HSE06+D3(BJ)": -6.745}, {"member": "bare θ-TaN(0001), ending in Ta", "note": "Its own record lists a doubt.", "rev-vdW-DF2": -5.295, "r²SCAN+rVV10": -5.23, "RPBE": -4.862}], "agreement": {"margin": 0.02, "all methods": {"on_each_member's_sign": {"agree": 31, "disagree": 0}, "on_each_pair's_order": {"agree": 435, "disagree": 24, "too_close_to_tell": 6}}, "r²SCAN+rVV10 against rev-vdW-DF2": {"on_each_member's_sign": {"agree": 31, "disagree": 0}, "on_each_pair's_order": {"agree": 440, "disagree": 21, "too_close_to_tell": 4}, "mean_difference": 0.38, "mean_absolute_difference_as_percent_of_the_mean_size": 8.1, "mean_absolute_difference_in_changes_between_members_as_percent_of_their_mean_size": 13.3}, "PBEsol against rev-vdW-DF2": {"on_each_member's_sign": {"agree": 16, "disagree": 0}, "on_each_pair's_order": {"agree": 118, "disagree": 2}, "mean_difference": -0.291, "mean_absolute_difference_as_percent_of_the_mean_size": 6.7, "mean_absolute_difference_in_changes_between_members_as_percent_of_their_mean_size": 11.6}, "HSE06+D3(BJ) against rev-vdW-DF2": {"on_each_member's_sign": {"agree": 16, "disagree": 0}, "on_each_pair's_order": {"agree": 114, "disagree": 3, "too_close_to_tell": 3}, "mean_difference": 0.684, "mean_absolute_difference_as_percent_of_the_mean_size": 15.7, "mean_absolute_difference_in_changes_between_members_as_percent_of_their_mean_size": 23.7}, "RPBE against rev-vdW-DF2": {"on_each_member's_sign": {"agree": 14, "disagree": 0}, "on_each_pair's_order": {"agree": 88, "disagree": 2, "too_close_to_tell": 1}, "mean_difference": 0.627, "mean_absolute_difference_as_percent_of_the_mean_size": 13.1, "mean_absolute_difference_in_changes_between_members_as_percent_of_their_mean_size": 13.3}}}]}